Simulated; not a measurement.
{"formula": "RbLi3U4S12", "space_group": "Im-3", "property": "band gap", "method": {"name": "HSE06, without phonons or spin–orbit coupling", "program": "dft", "known_error": "We have no test on such magnets, and in our tests on four magnetic dioxides of actinides HSE06 missed the measured gap by 0.3 eV on average."}, "notes": ["Whether the gap is direct is judged in the zone of the magnetic cell, which is twice as large as the crystal's primitive cell and folds its bands.", "Spin–orbit coupling, which is left out, splits a partly filled f shell, and may change this gap markedly.", "The remaining notes are on the crystal's structure and ground state.", "A partly filled 5f shell has several states in r²SCAN, and a calculation can end in one that is up to 0.1 eV per atom above the lowest, with another gap and another ranking of the magnetic orders.", "The ground state's moments on uranium are the spins alone, without the orbital moments that spin–orbit coupling brings. The real moments on uranium, and their order, may be quite different, or they may vanish.", "r²SCAN puts the filled 5f levels of uranium too high and the empty ones too low, so the real gap may be much wider than r²SCAN's.", "r²SCAN can choose the wrong magnetic order, or give one to a crystal that really has none."], "caution": "The crystal's structure or ground state is in some doubt; see the notes after the results.", "values": {"band_gap_eV": 2.21, "gap_type": "indirect, but nearly direct", "least_direct_gap_eV": 2.23, "band_gap_with_spin_orbit_eV": null}, "structure": {"cell": {"a": 9.862}, "sites": [["Rb", "2a", 0, 0, 0], ["Li", "6b", 0, 0.5, 0.5], ["U", "8c", 0.25, 0.25, 0.25], ["S", "24g", 0, 0.1824, 0.3078]], "relaxed_in": "r²SCAN", "starting_structure": "a calculated one from the Alexandria database"}, "ground_state": {"method": "r²SCAN", "program": "dft", "energy_above_hull_meV_per_atom": 78, "band_gap_eV": 1.24, "band_gap_with_spin_orbit_eV": 0.89, "magnetic_order": "antiferromagnetic"}, "notes_on_the_results": {"notes": ["HSE06 with spin–orbit coupling isn't set up here for magnets. The change that the coupling makes in r²SCAN would leave a gap of 1.85 eV, but what it does to this partly filled shell there needn't hold in HSE06.", "The remaining notes are on the crystal's structure and ground state.", "The ground state's band edges weren't searched for again with spin–orbit coupling, so its gap with that may be too wide."]}, "run_times": {"this_property": ["HSE06 single point, 2 runs (40 atoms, 2×2×2 k-mesh, spin-polarised): 7.9 to 16 min each on 32 vCPUs (Intel Xeon).", "PBEsol+U single point, 2 runs (40 atoms, 4 k-points, spin-polarised): 53 s to 2.0 min each on 4 vCPUs (Intel Xeon).", "PBEsol+U search for the lowest filling of the orbitals (40 atoms, 4 k-points, spin-polarised, light settings): 66 s on 4 vCPUs (Intel Xeon).", "Together these used 13 vCPU-hours."]}}